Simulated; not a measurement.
{"material": "Ge₀.₉₃₇₅Sn₀.₀₆₂₅/Zn₀.₄₃₇₅Mg₀.₅₆₂₅S on GaAs(110)", "family": "junctions between semiconductors of different families", "design": {"substrate": "GaAs", "face": "110", "first": "Ge0.9375Sn0.0625", "second": "Zn0.4375Mg0.5625S"}, "junction": "Ge₀.₉₃₇₅Sn₀.₀₆₂₅/Zn₀.₄₃₇₅Mg₀.₅₆₂₅S on GaAs(110)", "substrate": "GaAs", "face": "110", "method": "VASP. Each layer is strained to the substrate's lattice and relaxed in r²SCAN+rVV10. Its band edges are HSE06's, plus the shift that spin–orbit coupling gives the valence edge in r²SCAN. A superlattice of the two, relaxed in r²SCAN, lines them up. An alloy's conduction edge is the centre of its lowest unfolded valley. Its valence edge comes from the centre of its cell's three top levels, split again by the standard three-band formula, with its parents' calculated splitting under this strain and the cell's own strength of spin–orbit coupling.", "check_against_measurements": {"summary": "Against 14 measured junctions between families, the barrier for holes missed by 0.38 eV on average and by up to 0.75. Ten have germanium or its tin alloy as one side, six of them from one laboratory, and all ten steps came out too large in size. Only two join a III–V to a II–VI, and both came out about 0.2 eV too small. The other two, with silicon and copper chloride, came out 0.6 eV too small, and silicon-rich layers were left out of these rules after that was seen. Ten were measured on (001), where the offset depends on the interface's make-up, and all were calculated on (110). Barriers for electrons missed by 0.34 on average, their changes were no better than predicting none, and the gaps weren't scored.", "properties": {"barrier for holes": {"bar": "missed, with values 0.38 eV off on average against a bar of 0.34, though its error in a change is 0.17 where predicting no change has 0.49", "least_change_taken_as_resolved": "0.65 eV"}}, "failed": {"barrier for electrons": "an error in a change of 0.34 eV, against a bar of 0.17 and 0.33 for predicting no change"}}, "limits": "The atoms are at rest and the interfaces abrupt. Each layer is taken as coherent and uniform, whether or not it could be grown so. This method's gaps are mostly too small, by up to about 0.3 eV in cubic III–V compounds, 0.5 in cubic II–VI ones and 0.9 in ZnO, so it can close a narrow gap that is really open. Real interfaces between families mix and dope each other, which is left out. Against the centre of the top levels in cells of 256 atoms, in r²SCAN without spin–orbit coupling, an alloy's valence edge was mostly within 0.04 eV, but up to 0.12 too low in alloys of very unlike anions, whose highest, partly localised level lay up to 0.18 above it. The small cell also mixes the valleys, so the conduction edge can lie 0.3 eV above the cell's lowest level, and is then uncertain by about 0.1.", "definition": "A barrier is the step in energy that a carrier meets in passing from the first layer into the second, as the mean of the superlattice's two interfaces. For electrons it is the second layer's conduction edge less the first's, and for holes the first layer's valence edge less the second's.", "barriers_eV": {"HSE06": {"electrons": 0.36, "holes": 2.709}, "HSE06 with spin–orbit coupling": {"electrons": 0.36, "holes": 2.808}}, "alignment_as_calculated": "of type I, with both carriers in the first layer, though its smaller barrier is near enough to zero for the method's error to change the type", "first_layer": {"material": "Ge0.9375Sn0.0625", "cell": "one special quasirandom structure of 32 atoms", "unstrained_a_by_Vegards_law_A": 5.705, "mean_strain_in_plane_percent": -0.95, "strain_along_growth_axis_percent": 0.6, "mean_tensile_stress_in_plane_GPa": -1.8, "mean_bond_lengths_A": {"Ge–Ge": 2.445, "Ge–Sn": 2.568}, "band_gap_eV": {"HSE06": 0.586, "HSE06 with spin–orbit coupling": 0.483}, "HSE06_valleys_above_conduction_edge_eV": {"L": [0.16, 0.18, 0.0, 0.01], "Γ": [0.06], "Δ": [0.37, 0.37, 0.26], "X": [0.48, 0.53, 0.35]}, "splitting_of_top_two_valence_bands_from_its_parents_under_this_strain_eV": 0.074, "small_cells_own_highest_level_above_the_valence_edge_eV": 0.001, "structure_before_relaxing": {"cell_A": [[7.992, 0.0, 0.0], [0.0, 11.302, 0.0], [0.0, 0.0, 8.114]], "symbols": ["Ge", "Ge", "Ge", "Ge", "Ge", "Ge", "Ge", "Ge", "Ge", "Ge", "Ge", "Ge", "Ge", "Sn", "Ge", "Ge", "Ge", "Ge", "Ge", "Ge", "Ge", "Ge", "Ge", "Ge", "Ge", "Ge", "Ge", "Ge", "Ge", "Ge", "Ge", "Sn"], "positions_A": [[0.0, 0.0, 1.014], [0.0, 1.413, 3.043], [1.998, 2.826, 3.043], [1.998, 4.238, 1.014], [0.0, 0.0, 5.071], [0.0, 1.413, 7.1], [1.998, 2.826, 7.1], [1.998, 4.238, 5.071], [0.0, 5.651, 1.014], [0.0, 7.064, 3.043], [1.998, 8.476, 3.043], [1.998, 9.889, 1.014], [0.0, 5.651, 5.071], [0.0, 7.064, 7.1], [1.998, 8.476, 7.1], [1.998, 9.889, 5.071], [3.996, 0.0, 1.014], [3.996, 1.413, 3.043], [5.994, 2.826, 3.043], [5.994, 4.238, 1.014], [3.996, 0.0, 5.071], [3.996, 1.413, 7.1], [5.994, 2.826, 7.1], [5.994, 4.238, 5.071], [3.996, 5.651, 1.014], [3.996, 7.064, 3.043], [5.994, 8.476, 3.043], [5.994, 9.889, 1.014], [3.996, 5.651, 5.071], [3.996, 7.064, 7.1], [5.994, 8.476, 7.1], [5.994, 9.889, 5.071]]}, "structure_after_relaxing": {"cell_A": [[7.992, 0.0, 0.0], [0.0, 11.302, 0.0], [0.0, 0.0, 8.116]], "symbols": ["Ge", "Ge", "Ge", "Ge", "Ge", "Ge", "Ge", "Ge", "Ge", "Ge", "Ge", "Ge", "Ge", "Sn", "Ge", "Ge", "Ge", "Ge", "Ge", "Ge", "Ge", "Ge", "Ge", "Ge", "Ge", "Ge", "Ge", "Ge", "Ge", "Ge", "Ge", "Sn"], "positions_A": [[0.003, 0.005, 1.016], [0.017, 1.43, 3.031], [2.015, 2.831, 3.028], [2.012, 4.207, 1.03], [0.086, 0.081, 5.074], [0.017, 1.43, 7.117], [1.998, 2.854, 7.117], [2.012, 4.212, 5.056], [0.013, 5.557, 1.098], [0.019, 7.028, 3.023], [2.002, 8.483, 3.04], [2.015, 9.907, 1.027], [-0.002, 5.582, 4.983], [0.014, 7.034, 7.114], [2.08, 8.564, 7.098], [2.018, 9.917, 5.055], [3.995, 0.028, 1.034], [3.981, 1.429, 3.031], [5.978, 2.808, 3.044], [5.976, 4.208, 1.03], [3.917, 0.106, 5.061], [3.981, 1.433, 7.119], [5.995, 2.832, 7.101], [5.978, 4.21, 5.055], [3.976, 5.635, 1.015], [3.981, 7.034, 3.026], [5.996, 8.401, 2.957], [5.978, 9.903, 1.037], [3.995, 5.659, 5.071], [3.973, 7.042, 7.119], [5.902, 8.483, 7.198], [5.982, 9.898, 5.059]]}}, "second_layer": {"material": "Zn0.4375Mg0.5625S", "cell": "one special quasirandom structure of 32 atoms", "unstrained_a_by_Vegards_law_A": 5.526, "mean_strain_in_plane_percent": 2.26, "strain_along_growth_axis_percent": -1.72, "mean_tensile_stress_in_plane_GPa": 2.6, "mean_bond_lengths_A": {"Mg–S": 2.455, "Zn–S": 2.368}, "band_gap_eV": {"HSE06": 3.655, "HSE06 with spin–orbit coupling": 3.65}, "HSE06_valleys_above_conduction_edge_eV": {"Γ": [0.0], "X": [0.78, 0.78, 0.76], "Δ": [0.97, 0.97, 0.93], "L": [1.32, 1.31, 1.61, 1.55]}, "splitting_of_top_two_valence_bands_from_its_parents_under_this_strain_eV": 0.184, "small_cells_own_highest_level_above_the_valence_edge_eV": -0.002, "structure_before_relaxing": {"cell_A": [[7.992, 0.0, 0.0], [0.0, 11.302, 0.0], [0.0, 0.0, 7.711]], "symbols": ["Zn", "S", "Zn", "S", "Mg", "S", "Mg", "S", "Zn", "S", "Zn", "S", "Mg", "S", "Zn", "S", "Zn", "S", "Mg", "S", "Mg", "S", "Mg", "S", "Mg", "S", "Zn", "S", "Mg", "S", "Mg", "S"], "positions_A": [[0.0, 0.0, 0.964], [0.0, 1.413, 2.892], [1.998, 2.826, 2.892], [1.998, 4.238, 0.964], [0.0, 0.0, 4.819], [0.0, 1.413, 6.747], [1.998, 2.826, 6.747], [1.998, 4.238, 4.819], [0.0, 5.651, 0.964], [0.0, 7.064, 2.892], [1.998, 8.476, 2.892], [1.998, 9.889, 0.964], [0.0, 5.651, 4.819], [0.0, 7.064, 6.747], [1.998, 8.476, 6.747], [1.998, 9.889, 4.819], [3.996, 0.0, 0.964], [3.996, 1.413, 2.892], [5.994, 2.826, 2.892], [5.994, 4.238, 0.964], [3.996, 0.0, 4.819], [3.996, 1.413, 6.747], [5.994, 2.826, 6.747], [5.994, 4.238, 4.819], [3.996, 5.651, 0.964], [3.996, 7.064, 2.892], [5.994, 8.476, 2.892], [5.994, 9.889, 0.964], [3.996, 5.651, 4.819], [3.996, 7.064, 6.747], [5.994, 8.476, 6.747], [5.994, 9.889, 4.819]]}, "structure_after_relaxing": {"cell_A": [[7.992, 0.0, 0.0], [0.0, 11.302, 0.0], [0.0, 0.0, 7.681]], "symbols": ["Zn", "S", "Zn", "S", "Mg", "S", "Mg", "S", "Zn", "S", "Zn", "S", "Mg", "S", "Zn", "S", "Zn", "S", "Mg", "S", "Mg", "S", "Mg", "S", "Mg", "S", "Zn", "S", "Mg", "S", "Mg", "S"], "positions_A": [[0.027, -0.04, 0.981], [0.061, 1.412, 2.833], [1.979, 2.795, 2.847], [1.948, 4.278, 1.017], [0.002, -0.082, 4.775], [-0.006, 1.342, 6.762], [1.986, 2.771, 6.758], [2.017, 4.189, 4.748], [0.033, 5.683, 0.983], [0.004, 7.158, 2.82], [1.989, 8.478, 2.84], [1.998, 9.908, 0.958], [0.039, 5.652, 4.773], [0.066, 7.084, 6.774], [1.981, 8.469, 6.755], [1.971, 9.777, 4.799], [3.973, -0.04, 0.982], [3.925, 1.426, 2.826], [5.998, 2.797, 2.85], [6.061, 4.345, 0.96], [3.946, -0.082, 4.774], [3.996, 1.353, 6.767], [6.0, 2.793, 6.75], [6.0, 4.265, 4.799], [3.99, 5.679, 0.985], [4.005, 7.216, 2.868], [6.013, 8.498, 2.849], [5.999, 9.981, 1.021], [3.99, 5.678, 4.774], [3.929, 7.14, 6.729], [6.0, 8.46, 6.771], [5.983, 9.848, 4.759]]}}, "superlattice_before_relaxing": {"cell_A": [[7.992, 0.0, 0.0], [0.0, 11.302, 0.0], [0.0, 0.0, 31.594]], "symbols": ["Ge", "Ge", "Ge", "Ge", "Ge", "Ge", "Ge", "Ge", "Ge", "Ge", "Ge", "Ge", "Ge", "Sn", "Ge", "Ge", "Ge", "Ge", "Ge", "Ge", "Ge", "Ge", "Ge", "Ge", "Ge", "Ge", "Ge", "Ge", "Ge", "Ge", "Ge", "Sn", "Ge", "Ge", "Ge", "Ge", "Ge", "Ge", "Ge", "Ge", "Ge", "Ge", "Ge", "Ge", "Ge", "Sn", "Ge", "Ge", "Ge", "Ge", "Ge", "Ge", "Ge", "Ge", "Ge", "Ge", "Ge", "Ge", "Ge", "Ge", "Ge", "Ge", "Ge", "Sn", "Zn", "S", "Zn", "S", "Mg", "S", "Mg", "S", "Zn", "S", "Zn", "S", "Mg", "S", "Zn", "S", "Zn", "S", "Mg", "S", "Mg", "S", "Mg", "S", "Mg", "S", "Zn", "S", "Mg", "S", "Mg", "S", "Zn", "S", "Zn", "S", "Mg", "S", "Mg", "S", "Zn", "S", "Zn", "S", "Mg", "S", "Zn", "S", "Zn", "S", "Mg", "S", "Mg", "S", "Mg", "S", "Mg", "S", "Zn", "S", "Mg", "S", "Mg", "S"], "positions_A": [[0.003, 0.005, 1.016], [0.017, 1.43, 3.031], [2.015, 2.831, 3.028], [2.012, 4.207, 1.03], [0.086, 0.081, 5.074], [0.017, 1.43, 7.117], [1.998, 2.854, 7.117], [2.012, 4.212, 5.056], [0.013, 5.557, 1.098], [0.019, 7.028, 3.023], [2.002, 8.483, 3.04], [2.015, 9.907, 1.027], [7.99, 5.582, 4.983], [0.014, 7.034, 7.114], [2.08, 8.564, 7.098], [2.018, 9.917, 5.055], [3.995, 0.028, 1.034], [3.981, 1.429, 3.031], [5.978, 2.808, 3.044], [5.976, 4.208, 1.03], [3.917, 0.106, 5.061], [3.981, 1.433, 7.119], [5.995, 2.832, 7.101], [5.978, 4.21, 5.055], [3.976, 5.635, 1.015], [3.981, 7.034, 3.026], [5.996, 8.401, 2.957], [5.978, 9.903, 1.037], [3.995, 5.659, 5.071], [3.973, 7.042, 7.119], [5.902, 8.483, 7.198], [5.982, 9.898, 5.059], [0.003, 0.005, 9.132], [0.017, 1.43, 11.147], [2.015, 2.831, 11.144], [2.012, 4.207, 9.146], [0.086, 0.081, 13.19], [0.017, 1.43, 15.233], [1.998, 2.854, 15.233], [2.012, 4.212, 13.172], [0.013, 5.557, 9.214], [0.019, 7.028, 11.14], [2.002, 8.483, 11.157], [2.015, 9.907, 9.144], [7.99, 5.582, 13.099], [0.014, 7.034, 15.23], [2.08, 8.564, 15.215], [2.018, 9.917, 13.172], [3.995, 0.028, 9.15], [3.981, 1.429, 11.147], [5.978, 2.808, 11.16], [5.976, 4.208, 9.147], [3.917, 0.106, 13.177], [3.981, 1.433, 15.235], [5.995, 2.832, 15.217], [5.978, 4.21, 13.172], [3.976, 5.635, 9.131], [3.981, 7.034, 11.143], [5.996, 8.401, 11.074], [5.978, 9.903, 9.153], [3.995, 5.659, 13.188], [3.973, 7.042, 15.235], [5.902, 8.483, 15.314], [5.982, 9.898, 13.175], [0.027, 11.262, 17.214], [0.061, 1.412, 19.066], [1.979, 2.795, 19.08], [1.948, 4.278, 17.249], [0.002, 11.22, 21.008], [7.986, 1.342, 22.995], [1.986, 2.771, 22.991], [2.017, 4.189, 20.981], [0.033, 5.683, 17.215], [0.004, 7.158, 19.053], [1.989, 8.478, 19.073], [1.998, 9.908, 17.191], [0.039, 5.652, 21.006], [0.066, 7.084, 23.007], [1.981, 8.469, 22.988], [1.971, 9.777, 21.031], [3.973, 11.262, 17.215], [3.925, 1.426, 19.059], [5.998, 2.797, 19.083], [6.061, 4.345, 17.193], [3.946, 11.22, 21.007], [3.996, 1.353, 23.0], [6.0, 2.793, 22.982], [6.0, 4.265, 21.031], [3.99, 5.679, 17.218], [4.005, 7.216, 19.101], [6.013, 8.498, 19.081], [5.999, 9.981, 17.254], [3.99, 5.678, 21.007], [3.929, 7.14, 22.962], [6.0, 8.46, 23.004], [5.983, 9.848, 20.991], [0.027, 11.262, 24.894], [0.061, 1.412, 26.746], [1.979, 2.795, 26.761], [1.948, 4.278, 24.93], [0.002, 11.22, 28.688], [7.986, 1.342, 30.676], [1.986, 2.771, 30.671], [2.017, 4.189, 28.661], [0.033, 5.683, 24.896], [0.004, 7.158, 26.734], [1.989, 8.478, 26.754], [1.998, 9.908, 24.871], [0.039, 5.652, 28.687], [0.066, 7.084, 30.688], [1.981, 8.469, 30.668], [1.971, 9.777, 28.712], [3.973, 11.262, 24.895], [3.925, 1.426, 26.74], [5.998, 2.797, 26.764], [6.061, 4.345, 24.874], [3.946, 11.22, 28.687], [3.996, 1.353, 30.681], [6.0, 2.793, 30.663], [6.0, 4.265, 28.712], [3.99, 5.679, 24.899], [4.005, 7.216, 26.782], [6.013, 8.498, 26.762], [5.999, 9.981, 24.935], [3.99, 5.678, 28.687], [3.929, 7.14, 30.642], [6.0, 8.46, 30.685], [5.983, 9.848, 28.672]]}, "superlattice_after_relaxing": {"cell_A": [[7.992, 0.0, 0.0], [0.0, 11.302, 0.0], [0.0, 0.0, 31.594]], "symbols": ["Ge", "Ge", "Ge", "Ge", "Ge", "Ge", "Ge", "Ge", "Ge", "Ge", "Ge", "Ge", "Ge", "Sn", "Ge", "Ge", "Ge", "Ge", "Ge", "Ge", "Ge", "Ge", "Ge", "Ge", "Ge", "Ge", "Ge", "Ge", "Ge", "Ge", "Ge", "Sn", "Ge", "Ge", "Ge", "Ge", "Ge", "Ge", "Ge", "Ge", "Ge", "Ge", "Ge", "Ge", "Ge", "Sn", "Ge", "Ge", "Ge", "Ge", "Ge", "Ge", "Ge", "Ge", "Ge", "Ge", "Ge", "Ge", "Ge", "Ge", "Ge", "Ge", "Ge", "Sn", "Zn", "S", "Zn", "S", "Mg", "S", "Mg", "S", "Zn", "S", "Zn", "S", "Mg", "S", "Zn", "S", "Zn", "S", "Mg", "S", "Mg", "S", "Mg", "S", "Mg", "S", "Zn", "S", "Mg", "S", "Mg", "S", "Zn", "S", "Zn", "S", "Mg", "S", "Mg", "S", "Zn", "S", "Zn", "S", "Mg", "S", "Zn", "S", "Zn", "S", "Mg", "S", "Mg", "S", "Mg", "S", "Mg", "S", "Zn", "S", "Mg", "S", "Mg", "S"], "positions_A": [[0.0, 0.059, 1.179], [0.025, 1.689, 3.042], [2.011, 3.106, 3.032], [1.999, 4.323, 0.935], [0.085, 0.315, 5.073], [0.019, 1.662, 7.115], [2.0, 3.086, 7.144], [2.02, 4.437, 5.084], [0.029, 5.739, 1.111], [0.022, 7.286, 2.998], [2.005, 8.723, 3.11], [1.993, 9.943, 0.993], [7.989, 5.793, 4.939], [0.015, 7.263, 7.073], [2.082, 8.797, 7.124], [2.026, 10.165, 5.097], [4.0, 0.038, 1.152], [3.976, 1.681, 2.993], [5.985, 3.073, 3.049], [5.997, 4.362, 0.971], [3.923, 0.356, 5.039], [3.985, 1.67, 7.109], [6.0, 3.063, 7.133], [5.976, 4.422, 5.086], [3.971, 5.727, 1.155], [3.983, 7.281, 3.049], [5.995, 8.649, 2.974], [6.004, 9.965, 0.926], [4.003, 5.882, 5.077], [3.977, 7.279, 7.113], [5.906, 8.718, 7.227], [5.98, 10.13, 5.085], [0.008, 0.236, 9.122], [0.018, 1.671, 11.12], [2.02, 3.065, 11.176], [2.016, 4.442, 9.172], [0.087, 0.322, 13.142], [0.02, 1.485, 15.274], [1.989, 2.928, 15.173], [2.017, 4.464, 13.206], [0.019, 5.798, 9.192], [0.019, 7.258, 11.128], [2.008, 8.702, 11.181], [2.016, 10.134, 9.17], [7.989, 5.834, 13.1], [0.031, 7.09, 15.354], [2.063, 8.665, 15.136], [2.015, 10.161, 13.183], [3.995, 0.256, 9.134], [3.984, 1.655, 11.13], [5.976, 3.043, 11.172], [5.98, 4.45, 9.164], [3.922, 0.342, 13.161], [3.981, 1.51, 15.301], [6.008, 2.897, 15.113], [5.977, 4.455, 13.183], [3.979, 5.869, 9.116], [3.986, 7.254, 11.124], [5.994, 8.63, 11.113], [5.982, 10.136, 9.187], [4.0, 5.924, 13.184], [3.946, 7.152, 15.308], [5.91, 8.566, 15.291], [5.992, 10.127, 13.232], [0.02, 11.213, 17.124], [0.055, 1.193, 19.124], [1.983, 2.527, 19.115], [1.945, 4.034, 17.292], [0.018, 11.0, 21.037], [7.985, 1.137, 23.004], [1.983, 2.558, 22.959], [1.998, 3.99, 20.969], [0.033, 5.466, 17.291], [-0.004, 6.957, 19.142], [1.988, 8.27, 19.064], [2.017, 9.821, 17.221], [0.02, 5.441, 21.053], [0.059, 6.881, 23.027], [1.983, 8.253, 22.977], [1.989, 9.571, 21.028], [3.978, 11.245, 17.156], [3.936, 1.221, 19.147], [6.003, 2.543, 19.078], [6.043, 4.096, 17.173], [3.971, 11.001, 21.046], [3.997, 1.157, 23.01], [6.004, 2.584, 22.948], [5.986, 4.059, 20.996], [3.969, 5.461, 17.251], [3.998, 7.0, 19.136], [6.003, 8.281, 19.078], [5.975, 9.839, 17.278], [3.97, 5.464, 21.033], [3.93, 6.925, 22.981], [5.998, 8.25, 22.975], [5.995, 9.642, 20.981], [0.021, 11.052, 24.895], [0.058, 1.195, 26.757], [1.977, 2.577, 26.704], [1.937, 4.061, 24.887], [0.024, 10.994, 28.693], [7.989, 1.198, 30.661], [2.003, 2.618, 30.582], [2.001, 3.992, 28.572], [0.022, 5.467, 24.895], [-0.003, 6.942, 26.73], [1.985, 8.263, 26.729], [1.995, 9.699, 24.855], [0.025, 5.429, 28.666], [0.076, 6.927, 30.64], [1.983, 8.39, 30.728], [1.991, 9.569, 28.668], [3.97, 11.06, 24.893], [3.929, 1.218, 26.742], [6.003, 2.581, 26.712], [6.048, 4.131, 24.836], [3.968, 10.99, 28.664], [4.001, 1.186, 30.641], [5.991, 2.648, 30.618], [5.986, 4.066, 28.638], [3.971, 5.459, 24.911], [3.996, 6.985, 26.807], [6.002, 8.275, 26.698], [5.99, 9.77, 24.892], [3.965, 5.449, 28.72], [3.915, 6.942, 30.698], [5.997, 8.269, 30.574], [5.997, 9.645, 28.578]]}, "run_times": ["r²SCAN+rVV10 relaxation of a strained layer in VASP, 2 runs (32 atoms): 1,733 to 2,119 s each on 16 vCPUs (AMD EPYC, Intel Xeon).", "r²SCAN and HSE06 levels of a strained layer in VASP, 2 runs (32 atoms): 1,339 to 3,410 s each on 16 vCPUs (AMD EPYC).", "r²SCAN levels of a strained layer, without and with spin–orbit coupling, in VASP, 2 runs (32 atoms): 610 to 755 s each on 16 vCPUs (AMD EPYC, Intel Xeon).", "r²SCAN relaxation of the superlattice in VASP (128 atoms): 3,335 s on 60 vCPUs (Intel Xeon)."]}